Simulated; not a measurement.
{"material": "VB₂ on Ge(111)", "family": "metallic compounds on silicon and germanium", "design": {"semiconductor": "Ge", "face": "(111)", "contact": "VB2"}, "name": "VB₂ on Ge(111)", "semiconductor": "Ge", "semiconductor_face": "(111)", "contact": "VB2", "contact_structure": "relaxed from COD 2107290", "contact_space_group": "P6/mmm", "spin": "none, so any magnetic order is left out", "terminating_element": null, "segregated_element": null, "method": "Periodic cells of alternating semiconductor and contact, each with two interfaces and its own orientation of the contact, which takes the strain. The learned potential PET-MAD chose each cell's endings and arrangement. Our DFT code then relaxed all but the semiconductor's middle in r²SCAN (PAW, 480 eV). A barrier joins r²SCAN's Fermi level to the bulk's HSE06 band edges through the electrostatic potential in that middle, with spin–orbit coupling in the valence edge. It and the interface energy are means of the cell's two interfaces. The interface energy is against the bulk semiconductor and the strained contact, whose strain energy is the learned potential's, at the chemical potentials given, which are in the middle of any range that is left free, and against the pure element for any added atoms. That with no reservoir has each cell at the potentials that favour it least, of those that the two crystals allow. A relaxation has settled once its forces are under 0.12 eV/Å and the next step promises under 0.03 eV, or once they are under 0.35 eV/Å and two steps have gained under 0.03 eV.", "check_against_measurements": {"summary": "This method failed its comparison with measurements on such contacts. Against published barriers of 12 compound contacts on Si and Ge, half of them sputtered nitrides and most with one reading, it was 0.30 eV off (root mean square). The difference between two contacts was 0.36 eV off, which is worse than the 0.26 eV of predicting none, and had the right sign in only 7 of 18 pairs that differ by 0.2 eV or more. Three of the nitrides, including the worst miss, had an amorphous layer at the interface, which the calculation lacks, but it fails without them too. SiGe and interface energies are unchecked. So these values are this method's, and aren't known to be a real contact's.", "properties": {}}, "known_limit": "In the comparison with measurements, six of the seven contacts on Ge whose electron barriers were calculated under 0.35 eV measure 0.49 to 0.60 eV. So a low calculated electron barrier on Ge, or a high one for holes, is probably not a real contact's.", "notes": ["every interface is clean and at 0 K; the search lets the outer 3 to 4 Å of each crystal mix, which for a reactive metal can take up most or all of the contact, as that may be only 11 Å thick", "the search is short and can miss the lowest arrangement, and the barriers have no image lowering or band bending", "the k-mesh is shifted to leave out the zone's centre, so states at a band's very edge aren't sampled; a negative barrier means that the Fermi level lies in the band, and its size is rough", "VASP supplied the band edges' small steps from the k-mesh to the true extrema, and the spin–orbit shift"], "caution": "Some of these results are doubtful; see the notes after them.", "electron_barrier_eV": 0.75, "hole_barrier_eV": -0.1, "hse06_band_gap_eV": 0.65, "interface_energy_J_per_m2": 1.5, "interface_energy_with_no_reservoir_J_per_m2": 2.71, "values_are": "means over the cells", "cells_without_a_result": 0, "barrier_standard_error_eV": 0.08, "barrier_standard_error_is": "from the 0.14 eV by which such a contact's cells usually scatter", "chemical_potentials_against_the_elements_eV": {"Ge": 0.0, "V": -1.16, "B": -0.58}, "cells": [{"contact_face": "(0001)", "contact_strains_percent": [-1.4, -1.4], "area_angstrom2": 97.6, "formula": "B104Ge110V65", "electron_barrier_eV": 0.74, "hole_barrier_eV": -0.09, "interface_energy_J_per_m2": 1.55, "k_mesh": [4, 4, 1], "largest_force_eV_per_angstrom": 0.066, "relaxation_settled": true, "thickest_mixed_layer_angstrom": 0.0, "contact_atoms": 169, "contact_atoms_over_3.6_angstrom_from_the_semiconductors": 117, "structure_from_the_learned_potential": {"lattice_angstrom": [[-2.007, 10.427, 0.0], [-8.027, -6.951, 0.0], [-3.546, -1.84, 38.128]], "species": ["V", "V", "V", "V", "V", "V", "V", "V", "V", "V", "V", "V", "V", "B", "B", "B", "B", "B", "B", "B", "B", "B", "B", "B", "B", "B", "B", "B", "B", "B", "B", "B", "B", "B", "B", "B", "B", "B", "B", "V", "V", "V", "V", "V", "V", "V", "V", "V", "V", "V", "V", "V", "Ge", "Ge", "Ge", "Ge", "Ge", "Ge", "Ge", "Ge", "Ge", "Ge", "Ge", "Ge", "Ge", "Ge", "Ge", "Ge", "Ge", "Ge", "Ge", "Ge", "Ge", "Ge", "Ge", "Ge", "Ge", "Ge", "Ge", "Ge", "Ge", "Ge", "Ge", "Ge", "Ge", "Ge", "Ge", "Ge", "Ge", "Ge", "Ge", "Ge", "Ge", "Ge", "Ge", "Ge", "Ge", "Ge", "Ge", "Ge", "Ge", "Ge", "Ge", "Ge", "Ge", "Ge", "Ge", "Ge", "Ge", "Ge", "Ge", "Ge", "Ge", "Ge", "Ge", "Ge", "Ge", "Ge", "Ge", "Ge", "Ge", "Ge", "Ge", "Ge", "Ge", "Ge", "Ge", "Ge", "Ge", "Ge", "Ge", "Ge", "Ge", "Ge", "Ge", "Ge", "Ge", "Ge", "Ge", "Ge", "Ge", "Ge", "Ge", "Ge", "Ge", "Ge", "Ge", "Ge", "Ge", "Ge", "Ge", "Ge", "Ge", "Ge", "Ge", "Ge", "Ge", "Ge", "Ge", "Ge", "Ge", "Ge", "V", "V", "V", "V", "V", "V", "V", "V", "V", "V", "V", "V", "V", "B", "B", "B", "B", "B", "B", "B", "B", "B", "B", "B", "B", "B", "B", "B", "B", "B", "B", "B", "B", "B", "B", "B", "B", "B", "B", "V", "V", "V", "V", "V", "V", "V", "V", "V", "V", "V", "V", "V", "B", "B", "B", "B", "B", "B", "B", "B", "B", "B", "B", "B", "B", "B", "B", "B", "B", "B", "B", "B", "B", "B", "B", "B", "B", "B", "V", "V", "V", "V", "V", "V", "V", "V", "V", "V", "V", "V", "V", "B", "B", "B", "B", "B", "B", "B", "B", "B", "B", "B", "B", "B", "B", "B", "B", "B", "B", "B", "B", "B", "B", "B", "B", "B", "B"], "cartesian_positions_angstrom": [[-2.016, 3.451, -16.066], [-3.716, 1.045, -16.066], [-3.249, 6.126, -16.067], [-7.109, -3.77, -16.065], [-6.186, 6.388, -16.073], [-2.475, -1.629, -16.071], [-4.953, 3.715, -16.062], [-5.413, -1.358, -16.071], [-0.777, 0.775, -16.058], [-8.345, -1.089, -16.058], [-7.883, 3.981, -16.045], [-9.575, 1.581, -16.043], [-6.65, 1.316, -16.045], [-3.561, 2.735, -14.529], [-1.863, 5.148, -14.527], [-0.623, 2.472, -14.526], [-4.799, 5.41, -14.542], [-2.321, 0.062, -14.536], [-6.954, -2.068, -14.536], [-3.406, 4.432, -14.52], [-2.17, 1.758, -14.517], [-4.022, -2.341, -14.555], [-8.498, -2.785, -14.516], [-5.723, -4.752, -14.516], [-5.26, 0.336, -14.515], [-3.091, 7.819, -14.515], [-4.639, 7.106, -14.526], [-3.868, -0.647, -14.524], [-5.567, -3.054, -14.525], [-5.106, 2.026, -14.486], [-7.263, -5.462, -14.483], [-6.497, 3.003, -14.485], [-9.421, 3.271, -14.481], [-1.706, 6.842, -14.483], [-6.343, 4.695, -14.493], [-8.19, 0.605, -14.481], [-2.936, 9.51, -14.488], [-6.803, -0.373, -14.489], [-8.037, 2.294, -14.45], [-2.016, 3.452, -13.119], [-3.695, 1.023, -13.11], [-3.281, 6.119, -13.115], [-7.096, -3.738, -13.108], [-4.928, 3.733, -13.109], [-8.343, -1.118, -13.102], [-0.804, 0.79, -13.1], [-6.181, 6.41, -13.134], [-2.496, -1.64, -13.129], [-5.393, -1.371, -13.13], [-7.879, 3.999, -13.03], [-6.635, 1.309, -13.03], [-9.591, 1.574, -13.024], [-4.02, -2.346, -11.149], [-3.509, 2.699, -11.103], [-0.608, 2.547, -11.101], [-1.927, 5.125, -11.104], [-5.71, -4.663, -11.098], [-5.181, 0.296, -11.098], [-3.181, 7.764, -11.09], [-4.823, 5.454, -11.096], [-2.353, 0.006, -11.09], [-6.887, -2.065, -11.088], [-6.304, 3.096, -11.04], [-8.209, 0.406, -11.04], [-9.587, 3.399, -11.038], [-1.994, 3.48, -8.939], [-6.03, -3.509, -8.772], [-4.028, 0.024, -8.771], [-3.96, 6.979, -8.735], [-4.015, -2.315, -7.911], [-8.031, 0.054, -8.572], [-9.973, 3.46, -8.569], [-6.06, 3.437, -8.57], [-3.975, 4.622, -7.835], [-2.004, 1.196, -7.83], [-8.052, -2.335, -7.824], [-8.019, 4.655, -7.734], [-5.998, 1.144, -7.736], [-2.006, 8.112, -7.727], [-8.027, -2.317, -5.325], [-2.007, 8.11, -5.325], [-6.02, 1.158, -5.325], [-8.027, 4.634, -5.325], [-2.007, 1.158, -5.325], [-4.013, 4.634, -5.325], [-4.013, -2.317, -5.325], [-6.02, -1.158, -4.506], [-8.027, 2.317, -4.506], [-4.013, 2.317, -4.506], [-6.02, 5.793, -4.506], [-8.027, -4.634, -4.506], [-2.007, 5.793, -4.506], [-2.007, -1.158, -4.506], [-6.02, -1.158, -2.048], [-8.027, 2.317, -2.048], [-4.013, 2.317, -2.048], [-6.02, 5.793, -2.048], [-8.027, -4.634, -2.048], [-2.007, 5.793, -2.048], [-2.007, -1.158, -2.048], [-4.013, 0.0, -1.229], [-6.02, 3.476, -1.229], [-2.007, 3.476, -1.229], [-4.013, 6.951, -1.229], [-6.02, -3.476, -1.229], [-8.027, 0.0, -1.229], [-2.007, 10.427, -1.229], [-4.013, 0.0, 1.229], [-6.02, 3.476, 1.229], [-2.007, 3.476, 1.229], [-4.013, 6.951, 1.229], [-6.02, -3.476, 1.229], [-8.027, 0.0, 1.229], [0.0, 0.0, 1.229], [-2.007, 1.158, 2.048], [-4.013, 4.634, 2.048], [-8.027, -2.317, 2.048], [-2.007, 8.11, 2.048], [-4.013, -2.317, 2.048], [-6.02, 1.158, 2.048], [-8.027, 4.634, 2.048], [-2.007, 1.158, 4.506], [-4.013, 4.634, 4.506], [-8.027, -2.317, 4.506], [-2.007, 8.11, 4.506], [-4.013, -2.317, 4.506], [-6.02, 1.158, 4.506], [-8.027, 4.634, 4.506], [-8.027, -4.634, 5.325], [-2.007, 5.793, 5.325], [-6.02, -1.158, 5.325], [-8.027, 2.317, 5.325], [-2.007, -1.158, 5.325], [-4.013, 2.317, 5.325], [-6.02, 5.793, 5.325], [-2.017, -1.148, 7.732], [-8.019, 2.322, 7.732], [-2.013, 5.78, 7.733], [-8.003, -4.61, 7.827], [-6.018, -1.193, 7.829], [-6.056, 5.806, 7.83], [-10.027, 3.425, 8.567], [-8.083, 0.019, 8.569], [-3.975, 6.988, 8.567], [-4.017, 2.317, 7.905], [-6.065, 3.459, 8.751], [-3.983, -0.026, 8.75], [-2.006, 3.517, 8.756], [-6.025, -3.476, 8.931], [-3.738, 7.318, 11.032], [-9.864, 3.058, 11.033], [-8.486, 0.073, 11.035], [-1.151, 2.053, 11.084], [-5.211, 4.948, 11.088], [-5.694, -0.02, 11.086], [-2.326, 4.639, 11.089], [-2.865, -0.311, 11.087], [-7.43, -2.551, 11.097], [-6.879, 2.647, 11.09], [-4.528, -2.708, 11.098], [-6.121, -5.14, 11.101], [-4.023, 2.318, 11.149], [-3.414, 9.101, 13.022], [-8.485, 1.884, 13.023], [-2.166, 6.408, 13.023], [-2.647, 1.35, 13.13], [-5.548, 1.62, 13.131], [-3.864, 3.995, 13.132], [-5.121, 6.674, 13.101], [-7.728, -5.85, 13.102], [-7.237, -0.809, 13.102], [-6.769, 4.289, 13.11], [-0.943, 3.72, 13.109], [-4.348, -1.041, 13.11], [-6.026, -3.471, 13.117], [-2.014, 8.115, 14.45], [-1.241, 0.355, 14.49], [-9.886, 2.853, 14.48], [-3.706, 5.714, 14.49], [-3.552, 7.405, 14.48], [-8.655, 0.187, 14.48], [-7.114, 0.899, 14.491], [-8.344, 3.568, 14.483], [-2.936, -2.045, 14.484], [-8.807, -1.507, 14.484], [-4.175, 0.628, 14.525], [-2.476, 3.036, 14.525], [-5.41, 3.304, 14.526], [-2.782, -0.355, 14.513], [-6.959, 2.59, 14.514], [-2.32, 4.734, 14.514], [-6.643, 5.977, 14.518], [-7.571, -4.184, 14.517], [-5.873, -1.776, 14.518], [-4.02, 2.323, 14.553], [-1.088, 2.051, 14.536], [-5.25, 4.998, 14.536], [-5.722, -0.08, 14.537], [-6.179, -5.166, 14.525], [-4.482, -2.753, 14.526], [-7.42, -2.49, 14.526], [-3.399, 9.092, 16.045], [-8.501, 1.875, 16.044], [-2.166, 6.426, 16.045], [-7.724, -5.882, 16.06], [-5.096, 6.692, 16.061], [-7.266, -0.795, 16.06], [-2.629, 1.338, 16.072], [-5.567, 1.61, 16.072], [-3.863, 4.019, 16.073], [-0.933, 3.75, 16.066], [-6.799, 4.282, 16.067], [-4.326, -1.065, 16.067], [-6.026, -3.47, 16.067], [-7.11, 0.898, 17.548], [-8.652, 0.186, 17.542], [-8.343, 3.569, 17.546], [-9.886, 2.856, 17.542], [-2.013, 8.116, 17.54], [-3.555, 7.404, 17.544], [-3.709, 5.713, 17.549], [-5.254, 4.999, 17.553], [-5.409, 3.304, 17.556], [-6.955, 2.59, 17.549], [-7.57, -4.183, 17.551], [-1.086, 2.055, 17.552], [-1.24, 0.36, 17.548], [-2.783, -0.352, 17.55], [-2.936, -2.044, 17.548], [-4.481, -2.756, 17.553], [-6.642, 5.978, 17.552], [-6.181, -5.164, 17.551], [-8.806, -1.506, 17.547], [-2.321, 4.733, 17.55], [-2.475, 3.037, 17.555], [-4.02, 2.324, 17.556], [-4.174, 0.629, 17.556], [-5.719, -0.083, 17.553], [-5.872, -1.776, 17.551], [-7.416, -2.488, 17.551], [-8.498, 1.876, 19.06], [-7.724, -5.878, 19.062], [-3.401, 9.094, 19.064], [-5.097, 6.691, 19.069], [-6.798, 4.284, 19.064], [-0.933, 3.751, 19.064], [-2.629, 1.341, 19.066], [-4.326, -1.064, 19.067], [-6.025, -3.469, 19.064], [-2.168, 6.425, 19.064], [-3.864, 4.019, 19.068], [-5.564, 1.61, 19.066], [-7.262, -0.795, 19.063], [-7.107, 0.898, 20.576], [-8.652, 0.186, 20.58], [-8.342, 3.57, 20.574], [-9.886, 2.856, 20.579], [-2.014, 8.116, 20.584], [-3.556, 7.404, 20.588], [-3.71, 5.713, 20.586], [-5.252, 5.0, 20.583], [-5.408, 3.306, 20.577], [-6.953, 2.591, 20.576], [-7.569, -4.182, 20.572], [-1.087, 2.056, 20.573], [-1.241, 0.36, 20.578], [-2.783, -0.352, 20.582], [-2.936, -2.044, 20.586], [-4.479, -2.756, 20.582], [-6.64, 5.979, 20.579], [-6.179, -5.162, 20.573], [-8.806, -1.506, 20.578], [-2.322, 4.734, 20.581], [-2.476, 3.038, 20.577], [-4.019, 2.325, 20.578], [-4.172, 0.63, 20.578], [-5.716, -0.082, 20.578], [-5.87, -1.775, 20.576], [-7.415, -2.487, 20.574]]}, "structure_relaxed_in_r2scan": {"lattice_angstrom": [[-2.007, 10.427, 0.0], [-8.027, -6.951, 0.0], [-3.546, -1.844, 38.222]], "species": ["V", "V", "V", "V", "V", "V", "V", "V", "V", "V", "V", "V", "V", "B", "B", "B", "B", "B", "B", "B", "B", "B", "B", "B", "B", "B", "B", "B", "B", "B", "B", "B", "B", "B", "B", "B", "B", "B", "B", "V", "V", "V", "V", "V", "V", "V", "V", "V", "V", "V", "V", "V", "Ge", "Ge", "Ge", "Ge", "Ge", "Ge", "Ge", "Ge", "Ge", "Ge", "Ge", "Ge", "Ge", "Ge", "Ge", "Ge", "Ge", "Ge", "Ge", "Ge", "Ge", "Ge", "Ge", "Ge", "Ge", "Ge", "Ge", "Ge", "Ge", "Ge", "Ge", "Ge", "Ge", "Ge", "Ge", "Ge", "Ge", "Ge", "Ge", "Ge", "Ge", "Ge", "Ge", "Ge", "Ge", "Ge", "Ge", "Ge", "Ge", "Ge", "Ge", "Ge", "Ge", "Ge", "Ge", "Ge", "Ge", "Ge", "Ge", "Ge", "Ge", "Ge", "Ge", "Ge", "Ge", "Ge", "Ge", "Ge", "Ge", "Ge", "Ge", "Ge", "Ge", "Ge", "Ge", "Ge", "Ge", "Ge", "Ge", "Ge", "Ge", "Ge", "Ge", "Ge", "Ge", "Ge", "Ge", "Ge", "Ge", "Ge", "Ge", "Ge", "Ge", "Ge", "Ge", "Ge", "Ge", "Ge", "Ge", "Ge", "Ge", "Ge", "Ge", "Ge", "Ge", "Ge", "Ge", "Ge", "Ge", "Ge", "V", "V", "V", "V", "V", "V", "V", "V", "V", "V", "V", "V", "V", "B", "B", "B", "B", "B", "B", "B", "B", "B", "B", "B", "B", "B", "B", "B", "B", "B", "B", "B", "B", "B", "B", "B", "B", "B", "B", "V", "V", "V", "V", "V", "V", "V", "V", "V", "V", "V", "V", "V", "B", "B", "B", "B", "B", "B", "B", "B", "B", "B", "B", "B", "B", "B", "B", "B", "B", "B", "B", "B", "B", "B", "B", "B", "B", "B", "V", "V", "V", "V", "V", "V", "V", "V", "V", "V", "V", "V", "V", "B", "B", "B", "B", "B", "B", "B", "B", "B", "B", "B", "B", "B", "B", "B", "B", "B", "B", "B", "B", "B", "B", "B", "B", "B", "B"], "cartesian_positions_angstrom": [[-2.017, 3.455, -16.104], [-3.715, 1.049, -16.109], [-3.252, 6.13, -16.107], [-7.109, -3.763, -16.106], [-6.188, 6.393, -16.112], [-2.473, -1.628, -16.111], [-4.955, 3.719, -16.103], [-5.413, -1.352, -16.112], [-0.775, 0.78, -16.102], [-8.345, -1.084, -16.101], [-7.883, 3.984, -16.081], [-9.575, 1.585, -16.081], [-6.651, 1.319, -16.082], [-3.56, 2.737, -14.566], [-1.866, 5.151, -14.564], [-0.622, 2.478, -14.564], [-4.803, 5.409, -14.571], [-2.315, 0.065, -14.569], [-6.957, -2.06, -14.569], [-3.409, 4.432, -14.557], [-2.167, 1.76, -14.556], [-4.022, -2.337, -14.584], [-8.501, -2.78, -14.557], [-5.724, -4.746, -14.555], [-5.257, 0.34, -14.556], [-3.093, 7.82, -14.553], [-4.642, 7.104, -14.566], [-3.864, -0.644, -14.568], [-5.57, -3.047, -14.568], [-5.107, 2.026, -14.53], [-7.262, -5.458, -14.528], [-6.498, 3.005, -14.522], [-9.419, 3.275, -14.519], [-1.709, 6.844, -14.527], [-6.346, 4.695, -14.532], [-8.192, 0.609, -14.519], [-2.933, 9.511, -14.53], [-6.804, -0.368, -14.531], [-8.037, 2.295, -14.478], [-2.017, 3.454, -13.142], [-3.694, 1.029, -13.148], [-3.282, 6.118, -13.146], [-7.102, -3.734, -13.146], [-4.942, 3.719, -13.139], [-8.353, -1.098, -13.136], [-0.785, 0.791, -13.137], [-6.196, 6.409, -13.164], [-2.485, -1.641, -13.16], [-5.393, -1.355, -13.163], [-7.884, 4.008, -13.042], [-6.629, 1.307, -13.041], [-9.596, 1.571, -13.04], [-4.013, -2.332, -11.134], [-3.5, 2.687, -11.116], [-0.605, 2.569, -11.116], [-1.942, 5.122, -11.121], [-5.744, -4.585, -11.108], [-5.113, 0.291, -11.11], [-3.209, 7.716, -11.105], [-4.892, 5.427, -11.107], [-2.293, -0.007, -11.102], [-6.89, -1.99, -11.104], [-6.342, 3.072, -11.081], [-8.217, 0.451, -11.08], [-9.545, 3.394, -11.08], [-2.0, 3.486, -8.84], [-5.995, -3.536, -8.715], [-4.079, 0.015, -8.718], [-3.964, 7.019, -8.705], [-4.012, -2.313, -7.867], [-8.033, 0.034, -8.603], [-10.0, 3.468, -8.604], [-6.045, 3.454, -8.608], [-3.983, 4.659, -7.844], [-2.034, 1.18, -7.842], [-8.019, -2.35, -7.835], [-8.021, 4.627, -7.742], [-6.025, 1.16, -7.741], [-1.993, 8.118, -7.738], [-8.027, -2.317, -5.325], [-2.007, 8.11, -5.325], [-6.02, 1.158, -5.325], [-8.027, 4.634, -5.325], [-2.007, 1.158, -5.325], [-4.013, 4.634, -5.325], [-4.013, -2.317, -5.325], [-6.02, -1.158, -4.506], [-8.027, 2.317, -4.506], [-4.013, 2.317, -4.506], [-6.02, 5.793, -4.506], [-8.027, -4.634, -4.506], [-2.007, 5.793, -4.506], [-2.007, -1.158, -4.506], [-6.02, -1.158, -2.048], [-8.027, 2.317, -2.048], [-4.013, 2.317, -2.048], [-6.02, 5.793, -2.048], [-8.027, -4.634, -2.048], [-2.007, 5.793, -2.048], [-2.007, -1.158, -2.048], [-4.013, 0.0, -1.229], [-6.02, 3.476, -1.229], [-2.007, 3.476, -1.229], [-4.013, 6.951, -1.229], [-6.02, -3.476, -1.229], [-8.027, 0.0, -1.229], [-2.007, 10.427, -1.229], [-4.013, 0.0, 1.229], [-6.02, 3.476, 1.229], [-2.007, 3.476, 1.229], [-4.013, 6.951, 1.229], [-6.02, -3.476, 1.229], [-8.027, 0.0, 1.229], [0.0, 0.0, 1.229], [-2.007, 1.158, 2.048], [-4.013, 4.634, 2.048], [-8.027, -2.317, 2.048], [-2.007, 8.11, 2.048], [-4.013, -2.317, 2.048], [-6.02, 1.158, 2.048], [-8.027, 4.634, 2.048], [-2.007, 1.158, 4.506], [-4.013, 4.634, 4.506], [-8.027, -2.317, 4.506], [-2.007, 8.11, 4.506], [-4.013, -2.317, 4.506], [-6.02, 1.158, 4.506], [-8.027, 4.634, 4.506], [-8.027, -4.634, 5.325], [-2.007, 5.793, 5.325], [-6.02, -1.158, 5.325], [-8.027, 2.317, 5.325], [-2.007, -1.158, 5.325], [-4.013, 2.317, 5.325], [-6.02, 5.793, 5.325], [-1.998, -1.162, 7.735], [-8.038, 2.312, 7.736], [-2.013, 5.803, 7.735], [-8.036, -4.598, 7.834], [-5.991, -1.177, 7.838], [-6.052, 5.77, 7.835], [-10.028, 3.442, 8.596], [-8.06, 0.009, 8.596], [-3.991, 6.971, 8.598], [-4.016, 2.314, 7.861], [-6.066, 3.414, 8.704], [-3.939, -0.016, 8.703], [-2.036, 3.541, 8.701], [-6.024, -3.483, 8.833], [-3.705, 7.346, 11.066], [-9.851, 3.014, 11.067], [-8.528, 0.071, 11.067], [-1.15, 1.976, 11.091], [-5.156, 4.983, 11.088], [-5.752, -0.004, 11.09], [-2.294, 4.568, 11.092], [-2.933, -0.308, 11.096], [-7.435, -2.578, 11.102], [-6.842, 2.696, 11.094], [-4.543, -2.698, 11.101], [-6.101, -5.138, 11.106], [-4.027, 2.317, 11.12], [-3.42, 9.108, 13.023], [-8.479, 1.89, 13.025], [-2.164, 6.404, 13.022], [-2.648, 1.34, 13.147], [-5.557, 1.627, 13.145], [-3.853, 4.004, 13.146], [-5.108, 6.693, 13.12], [-7.716, -5.866, 13.121], [-7.257, -0.805, 13.121], [-6.766, 4.295, 13.129], [-0.938, 3.72, 13.13], [-4.349, -1.043, 13.132], [-6.025, -3.468, 13.126], [-2.012, 8.118, 14.46], [-1.238, 0.354, 14.514], [-9.883, 2.853, 14.502], [-3.702, 5.718, 14.513], [-3.551, 7.408, 14.502], [-8.656, 0.187, 14.501], [-7.115, 0.902, 14.513], [-8.339, 3.569, 14.51], [-2.935, -2.04, 14.511], [-8.807, -1.506, 14.51], [-4.178, 0.63, 14.55], [-2.472, 3.034, 14.549], [-5.407, 3.309, 14.549], [-2.785, -0.354, 14.538], [-6.956, 2.594, 14.536], [-2.318, 4.732, 14.536], [-6.639, 5.981, 14.54], [-7.567, -4.185, 14.54], [-5.875, -1.774, 14.539], [-4.02, 2.324, 14.566], [-1.085, 2.046, 14.552], [-5.246, 5.004, 14.552], [-5.727, -0.078, 14.553], [-6.175, -5.165, 14.546], [-4.482, -2.75, 14.548], [-7.42, -2.491, 14.547], [-3.397, 9.094, 16.062], [-8.5, 1.877, 16.062], [-2.166, 6.429, 16.061], [-7.723, -5.881, 16.082], [-5.093, 6.694, 16.084], [-7.267, -0.794, 16.084], [-2.629, 1.338, 16.093], [-5.569, 1.614, 16.093], [-3.86, 4.02, 16.092], [-0.933, 3.75, 16.087], [-6.796, 4.284, 16.089], [-4.327, -1.063, 16.09], [-6.025, -3.469, 16.086], [-7.109, 0.899, 17.581], [-8.652, 0.185, 17.575], [-8.341, 3.57, 17.58], [-9.885, 2.856, 17.575], [-2.012, 8.118, 17.574], [-3.555, 7.404, 17.577], [-3.708, 5.714, 17.582], [-5.253, 4.999, 17.586], [-5.408, 3.306, 17.587], [-6.954, 2.59, 17.582], [-7.568, -4.182, 17.583], [-1.086, 2.055, 17.583], [-1.239, 0.361, 17.58], [-2.783, -0.352, 17.581], [-2.937, -2.042, 17.582], [-4.481, -2.756, 17.586], [-6.641, 5.98, 17.584], [-6.18, -5.164, 17.584], [-8.805, -1.506, 17.58], [-2.321, 4.732, 17.581], [-2.475, 3.038, 17.586], [-4.019, 2.324, 17.586], [-4.173, 0.631, 17.587], [-5.719, -0.083, 17.584], [-5.872, -1.774, 17.583], [-7.416, -2.489, 17.584], [-8.499, 1.878, 19.096], [-7.724, -5.878, 19.1], [-3.4, 9.095, 19.102], [-5.096, 6.692, 19.106], [-6.798, 4.285, 19.101], [-0.934, 3.751, 19.101], [-2.628, 1.343, 19.102], [-4.326, -1.063, 19.102], [-6.025, -3.468, 19.102], [-2.169, 6.426, 19.1], [-3.864, 4.021, 19.102], [-5.564, 1.61, 19.1], [-7.263, -0.794, 19.1], [-7.107, 0.899, 20.616], [-8.652, 0.184, 20.62], [-8.342, 3.571, 20.616], [-9.887, 2.855, 20.62], [-2.014, 8.116, 20.625], [-3.556, 7.403, 20.629], [-3.71, 5.713, 20.627], [-5.254, 4.999, 20.622], [-5.408, 3.306, 20.618], [-6.954, 2.59, 20.619], [-7.569, -4.181, 20.616], [-1.087, 2.056, 20.616], [-1.241, 0.362, 20.621], [-2.783, -0.351, 20.623], [-2.937, -2.043, 20.628], [-4.48, -2.756, 20.622], [-6.641, 5.98, 20.62], [-6.18, -5.163, 20.615], [-8.805, -1.506, 20.621], [-2.323, 4.732, 20.622], [-2.476, 3.039, 20.62], [-4.02, 2.325, 20.62], [-4.172, 0.631, 20.619], [-5.716, -0.083, 20.619], [-5.869, -1.774, 20.618], [-7.415, -2.488, 20.616]]}}, {"contact_face": "(0001)", "contact_strains_percent": [-1.4, -1.4], "area_angstrom2": 97.6, "formula": "B104Ge110V65", "electron_barrier_eV": 0.75, "hole_barrier_eV": -0.09, "interface_energy_J_per_m2": 1.54, "k_mesh": [4, 4, 1], "largest_force_eV_per_angstrom": 0.036, "relaxation_settled": true, "thickest_mixed_layer_angstrom": 0.0, "contact_atoms": 169, "contact_atoms_over_3.6_angstrom_from_the_semiconductors": 117, "structure_from_the_learned_potential": {"lattice_angstrom": [[-2.007, 10.427, 0.0], [-8.027, -6.951, 0.0], [-1.009, -3.161, 38.105]], "species": ["V", "V", "V", "V", "V", "V", "V", "V", "V", "V", "V", "V", "V", "B", "B", "B", "B", "B", "B", "B", "B", "B", "B", "B", "B", "B", "B", "B", "B", "B", "B", "B", "B", "B", "B", "B", "B", "B", "B", "V", "V", "V", "V", "V", "V", "V", "V", "V", "V", "V", "V", "V", "Ge", "Ge", "Ge", "Ge", "Ge", "Ge", "Ge", "Ge", "Ge", "Ge", "Ge", "Ge", "Ge", "Ge", "Ge", "Ge", "Ge", "Ge", "Ge", "Ge", "Ge", "Ge", "Ge", "Ge", "Ge", "Ge", "Ge", "Ge", "Ge", "Ge", "Ge", "Ge", "Ge", "Ge", "Ge", "Ge", "Ge", "Ge", "Ge", "Ge", "Ge", "Ge", "Ge", "Ge", "Ge", "Ge", "Ge", "Ge", "Ge", "Ge", "Ge", "Ge", "Ge", "Ge", "Ge", "Ge", "Ge", "Ge", "Ge", "Ge", "Ge", "Ge", "Ge", "Ge", "Ge", "Ge", "Ge", "Ge", "Ge", "Ge", "Ge", "Ge", "Ge", "Ge", "Ge", "Ge", "Ge", "Ge", "Ge", "Ge", "Ge", "Ge", "Ge", "Ge", "Ge", "Ge", "Ge", "Ge", "Ge", "Ge", "Ge", "Ge", "Ge", "Ge", "Ge", "Ge", "Ge", "Ge", "Ge", "Ge", "Ge", "Ge", "Ge", "Ge", "Ge", "Ge", "Ge", "Ge", "Ge", "Ge", "V", "V", "V", "V", "V", "V", "V", "V", "V", "V", "V", "V", "V", "B", "B", "B", "B", "B", "B", "B", "B", "B", "B", "B", "B", "B", "B", "B", "B", "B", "B", "B", "B", "B", "B", "B", "B", "B", "B", "V", "V", "V", "V", "V", "V", "V", "V", "V", "V", "V", "V", "V", "B", "B", "B", "B", "B", "B", "B", "B", "B", "B", "B", "B", "B", "B", "B", "B", "B", "B", "B", "B", "B", "B", "B", "B", "B", "B", "V", "V", "V", "V", "V", "V", "V", "V", "V", "V", "V", "V", "V", "B", "B", "B", "B", "B", "B", "B", "B", "B", "B", "B", "B", "B", "B", "B", "B", "B", "B", "B", "B", "B", "B", "B", "B", "B", "B"], "cartesian_positions_angstrom": [[-8.087, 3.436, -16.066], [-2.687, 9.048, -16.07], [-0.526, 1.565, -16.067], [-3.153, 0.226, -16.065], [-5.927, -4.049, -16.058], [-3.305, -2.716, -16.058], [-5.62, 1.83, -16.056], [-8.243, 0.491, -16.06], [-5.775, -1.111, -16.054], [-5.463, 4.771, -16.054], [-2.996, 3.169, -16.056], [-8.398, -2.446, -16.053], [-2.842, 6.106, -16.054], [-9.785, 3.527, -14.545], [-2.378, -1.291, -14.534], [-7.157, 4.863, -14.518], [-7.317, 1.924, -14.524], [-7.629, -3.959, -14.519], [-4.852, 0.315, -14.513], [-5.003, -2.622, -14.506], [-2.224, 1.654, -14.53], [-6.852, -5.474, -14.514], [-1.451, 0.138, -14.523], [-1.918, 7.533, -14.527], [-6.388, 3.347, -14.497], [-9.015, 2.011, -14.517], [-7.472, -1.022, -14.504], [-4.538, 6.197, -14.506], [-4.693, 3.254, -14.506], [-4.08, -1.199, -14.5], [-6.547, 0.404, -14.495], [-6.233, 6.29, -14.485], [-6.7, -2.532, -14.49], [-2.067, 4.594, -14.503], [-3.924, 1.74, -14.493], [-3.613, 7.622, -14.501], [-1.296, 3.08, -14.497], [-3.765, 4.682, -14.486], [-9.171, -0.934, -14.487], [-8.094, 3.446, -13.11], [-2.681, 9.062, -13.131], [-3.136, 0.216, -13.125], [-5.94, -4.053, -13.109], [-0.524, 1.544, -13.113], [-8.253, 0.509, -13.116], [-3.293, -2.697, -13.088], [-5.638, 1.824, -13.078], [-5.456, 4.76, -13.075], [-2.981, 3.159, -13.092], [-5.771, -1.102, -13.053], [-8.391, -2.455, -13.065], [-2.845, 6.116, -13.071], [-2.236, 1.633, -11.115], [-1.909, 7.585, -11.124], [-9.797, 3.504, -11.101], [-4.704, 0.321, -11.092], [-7.105, 4.898, -11.104], [-5.075, -2.707, -11.106], [-2.31, -1.242, -11.054], [-4.575, 6.315, -11.064], [-7.55, -0.897, -11.092], [-4.727, 3.136, -11.069], [-7.445, 1.978, -11.054], [-7.602, -4.051, -11.051], [-2.023, 4.524, -11.065], [-5.966, 3.417, -8.778], [-6.064, -3.468, -8.795], [-2.015, 1.217, -7.908], [-9.995, 3.474, -8.621], [-2.009, 8.045, -7.902], [-4.067, -0.009, -8.654], [-7.935, -0.077, -8.692], [-4.125, 6.888, -8.629], [-1.997, 3.645, -8.651], [-7.965, 4.637, -7.832], [-4.082, -2.327, -7.771], [-6.012, 1.162, -7.755], [-4.06, 4.616, -7.735], [-7.982, -2.317, -7.732], [-8.027, -2.317, -5.325], [-2.007, 8.11, -5.325], [-6.02, 1.158, -5.325], [-8.027, 4.634, -5.325], [-2.007, 1.158, -5.325], [-4.013, 4.634, -5.325], [-4.013, -2.317, -5.325], [-6.02, -1.158, -4.506], [-8.027, 2.317, -4.506], [-4.013, 2.317, -4.506], [-6.02, 5.793, -4.506], [-8.027, -4.634, -4.506], [-2.007, 5.793, -4.506], [-2.007, -1.158, -4.506], [-6.02, -1.158, -2.048], [-8.027, 2.317, -2.048], [-4.013, 2.317, -2.048], [-6.02, 5.793, -2.048], [-8.027, -4.634, -2.048], [-2.007, 5.793, -2.048], [-2.007, -1.158, -2.048], [-4.013, 0.0, -1.229], [-6.02, 3.476, -1.229], [-2.007, 3.476, -1.229], [-4.013, 6.951, -1.229], [-6.02, -3.476, -1.229], [-8.027, 0.0, -1.229], [-2.007, 10.427, -1.229], [-4.013, 0.0, 1.229], [-6.02, 3.476, 1.229], [-2.007, 3.476, 1.229], [-4.013, 6.951, 1.229], [-6.02, -3.476, 1.229], [-8.027, 0.0, 1.229], [0.0, 0.0, 1.229], [-2.007, 1.158, 2.048], [-4.013, 4.634, 2.048], [-8.027, -2.317, 2.048], [-2.007, 8.11, 2.048], [-4.013, -2.317, 2.048], [-6.02, 1.158, 2.048], [-8.027, 4.634, 2.048], [-2.007, 1.158, 4.506], [-4.013, 4.634, 4.506], [-8.027, -2.317, 4.506], [-2.007, 8.11, 4.506], [-4.013, -2.317, 4.506], [-6.02, 1.158, 4.506], [-8.027, 4.634, 4.506], [-8.027, -4.634, 5.325], [-2.007, 5.793, 5.325], [-6.02, -1.158, 5.325], [-8.027, 2.317, 5.325], [-2.007, -1.158, 5.325], [-4.013, 2.317, 5.325], [-6.02, 5.793, 5.325], [-7.986, 2.361, 7.769], [-5.955, -1.177, 7.776], [-8.014, -4.695, 7.772], [-6.084, 5.814, 7.771], [-2.028, -1.088, 7.78], [-4.068, 2.265, 7.779], [-2.034, 3.361, 8.588], [-7.919, 0.036, 8.587], [-4.102, 7.03, 8.589], [-2.01, 5.792, 7.946], [-5.998, 3.527, 8.751], [-6.084, -3.474, 8.759], [-10.005, 3.426, 8.76], [-4.021, -0.003, 8.881], [-4.555, 4.444, 11.017], [-7.577, -2.693, 11.018], [-1.896, 8.69, 11.02], [-7.483, 0.145, 11.06], [-5.201, -4.351, 11.071], [-2.147, 2.939, 11.062], [-4.397, 7.351, 11.062], [-7.175, 3.22, 11.071], [-7.666, -5.804, 11.074], [-2.361, -0.04, 11.086], [-4.786, 1.454, 11.088], [-4.868, -1.395, 11.088], [-2.0, 5.798, 11.096], [-8.956, 3.19, 13.06], [-6.799, -4.253, 13.06], [-6.485, 1.603, 13.054], [-4.15, -2.941, 13.054], [-6.297, 4.551, 13.062], [-1.384, 1.352, 13.056], [-6.631, -1.327, 13.068], [-3.846, 2.943, 13.07], [-3.549, 8.824, 13.069], [-9.1, 0.264, 13.093], [-1.235, 4.285, 13.095], [-3.692, 5.89, 13.094], [-4.006, 0.005, 13.103], [-8.02, 4.639, 14.456], [-8.327, -1.243, 14.488], [-2.773, 7.314, 14.488], [-2.927, 4.37, 14.489], [-8.174, 1.698, 14.48], [-8.483, -4.184, 14.481], [-5.397, 5.976, 14.48], [-5.858, -2.847, 14.473], [-0.611, -0.173, 14.473], [-5.551, 3.034, 14.473], [-5.707, 0.094, 14.482], [-3.08, 1.432, 14.483], [-3.234, -1.512, 14.482], [-5.088, -4.362, 14.482], [-7.247, 3.125, 14.482], [-7.71, -5.7, 14.482], [-2.0, 5.798, 14.514], [-1.848, 8.738, 14.498], [-7.556, -2.756, 14.498], [-4.623, 4.459, 14.499], [-7.401, 0.184, 14.502], [-2.154, 2.856, 14.504], [-4.471, 7.403, 14.502], [-4.933, -1.425, 14.495], [-2.305, -0.083, 14.496], [-4.781, 1.522, 14.496], [-8.946, 3.214, 16.035], [-6.323, 4.549, 16.035], [-6.784, -4.274, 16.035], [-9.099, 0.273, 16.045], [-1.228, 4.28, 16.046], [-3.699, 5.887, 16.045], [-1.381, 1.341, 16.039], [-6.477, 1.61, 16.039], [-4.162, -2.938, 16.038], [-6.63, -1.333, 16.042], [-3.853, 2.945, 16.042], [-3.544, 8.828, 16.042], [-4.007, 0.004, 16.041], [-5.704, 0.095, 17.528], [-5.858, -2.847, 17.527], [-8.019, 4.639, 17.524], [-8.173, 1.7, 17.528], [-8.327, -1.242, 17.53], [-8.482, -4.184, 17.528], [-0.609, -0.172, 17.527], [-2.771, 7.314, 17.53], [-2.926, 4.371, 17.531], [-3.08, 1.431, 17.529], [-3.235, -1.51, 17.528], [-5.396, 5.976, 17.527], [-5.55, 3.036, 17.527], [-4.778, 1.52, 17.529], [-4.932, -1.421, 17.528], [-5.087, -4.362, 17.526], [-7.248, 3.125, 17.526], [-7.401, 0.184, 17.53], [-7.555, -2.758, 17.529], [-7.71, -5.698, 17.526], [-1.844, 8.74, 17.528], [-1.999, 5.798, 17.531], [-2.153, 2.856, 17.53], [-2.308, -0.083, 17.529], [-4.47, 7.402, 17.529], [-4.624, 4.461, 17.529], [-6.475, 1.61, 19.044], [-6.629, -1.332, 19.044], [-6.784, -4.273, 19.044], [-8.945, 3.214, 19.042], [-9.098, 0.273, 19.043], [-1.227, 4.282, 19.044], [-1.381, 1.342, 19.044], [-3.543, 8.829, 19.042], [-3.698, 5.886, 19.042], [-3.852, 2.945, 19.045], [-4.006, 0.006, 19.045], [-4.161, -2.936, 19.041], [-6.322, 4.55, 19.043], [-5.702, 0.095, 20.56], [-5.858, -2.846, 20.557], [-8.018, 4.64, 20.558], [-8.171, 1.7, 20.557], [-8.326, -1.242, 20.556], [-8.481, -4.183, 20.559], [-0.608, -0.171, 20.557], [-2.769, 7.314, 20.551], [-2.924, 4.371, 20.556], [-3.079, 1.432, 20.56], [-3.234, -1.508, 20.555], [-5.395, 5.976, 20.554], [-5.549, 3.035, 20.559], [-4.776, 1.521, 20.56], [-4.932, -1.419, 20.558], [-5.086, -4.361, 20.557], [-7.246, 3.125, 20.559], [-7.399, 0.185, 20.558], [-7.555, -2.757, 20.559], [-7.709, -5.697, 20.56], [-1.843, 8.741, 20.554], [-1.997, 5.798, 20.554], [-2.152, 2.857, 20.56], [-2.307, -0.082, 20.558], [-4.469, 7.403, 20.552], [-4.623, 4.46, 20.556]]}, "structure_relaxed_in_r2scan": {"lattice_angstrom": [[-2.007, 10.427, 0.0], [-8.027, -6.951, 0.0], [-0.938, -3.14, 38.258]], "species": ["V", "V", "V", "V", "V", "V", "V", "V", "V", "V", "V", "V", "V", "B", "B", "B", "B", "B", "B", "B", "B", "B", "B", "B", "B", "B", "B", "B", "B", "B", "B", "B", "B", "B", "B", "B", "B", "B", "B", "V", "V", "V", "V", "V", "V", "V", "V", "V", "V", "V", "V", "V", "Ge", "Ge", "Ge", "Ge", "Ge", "Ge", "Ge", "Ge", "Ge", "Ge", "Ge", "Ge", "Ge", "Ge", "Ge", "Ge", "Ge", "Ge", "Ge", "Ge", "Ge", "Ge", "Ge", "Ge", "Ge", "Ge", "Ge", "Ge", "Ge", "Ge", "Ge", "Ge", "Ge", "Ge", "Ge", "Ge", "Ge", "Ge", "Ge", "Ge", "Ge", "Ge", "Ge", "Ge", "Ge", "Ge", "Ge", "Ge", "Ge", "Ge", "Ge", "Ge", "Ge", "Ge", "Ge", "Ge", "Ge", "Ge", "Ge", "Ge", "Ge", "Ge", "Ge", "Ge", "Ge", "Ge", "Ge", "Ge", "Ge", "Ge", "Ge", "Ge", "Ge", "Ge", "Ge", "Ge", "Ge", "Ge", "Ge", "Ge", "Ge", "Ge", "Ge", "Ge", "Ge", "Ge", "Ge", "Ge", "Ge", "Ge", "Ge", "Ge", "Ge", "Ge", "Ge", "Ge", "Ge", "Ge", "Ge", "Ge", "Ge", "Ge", "Ge", "Ge", "Ge", "Ge", "Ge", "Ge", "Ge", "Ge", "V", "V", "V", "V", "V", "V", "V", "V", "V", "V", "V", "V", "V", "B", "B", "B", "B", "B", "B", "B", "B", "B", "B", "B", "B", "B", "B", "B", "B", "B", "B", "B", "B", "B", "B", "B", "B", "B", "B", "V", "V", "V", "V", "V", "V", "V", "V", "V", "V", "V", "V", "V", "B", "B", "B", "B", "B", "B", "B", "B", "B", "B", "B", "B", "B", "B", "B", "B", "B", "B", "B", "B", "B", "B", "B", "B", "B", "B", "V", "V", "V", "V", "V", "V", "V", "V", "V", "V", "V", "V", "V", "B", "B", "B", "B", "B", "B", "B", "B", "B", "B", "B", "B", "B", "B", "B", "B", "B", "B", "B", "B", "B", "B", "B", "B", "B", "B"], "cartesian_positions_angstrom": [[-8.157, 3.419, -16.122], [-2.759, 9.029, -16.123], [-0.601, 1.549, -16.125], [-3.223, 0.209, -16.116], [-5.998, -4.068, -16.117], [-3.379, -2.732, -16.111], [-5.69, 1.81, -16.11], [-8.314, 0.476, -16.114], [-5.848, -1.127, -16.104], [-5.534, 4.757, -16.11], [-3.069, 3.151, -16.112], [-8.468, -2.461, -16.108], [-2.912, 6.088, -16.109], [-9.858, 3.508, -14.588], [-2.454, -1.311, -14.572], [-7.231, 4.845, -14.575], [-7.386, 1.905, -14.568], [-7.702, -3.976, -14.569], [-4.922, 0.295, -14.555], [-5.079, -2.641, -14.556], [-2.298, 1.636, -14.583], [-6.927, -5.495, -14.575], [-1.525, 0.118, -14.58], [-1.988, 7.515, -14.574], [-6.46, 3.327, -14.549], [-9.086, 1.994, -14.575], [-7.543, -1.037, -14.548], [-4.611, 6.182, -14.557], [-4.766, 3.238, -14.563], [-4.155, -1.221, -14.545], [-6.614, 0.385, -14.542], [-6.307, 6.272, -14.552], [-6.776, -2.548, -14.541], [-2.139, 4.576, -14.555], [-3.998, 1.722, -14.556], [-3.687, 7.604, -14.548], [-1.369, 3.063, -14.552], [-3.837, 4.665, -14.549], [-9.241, -0.953, -14.546], [-8.167, 3.426, -13.145], [-2.753, 9.045, -13.164], [-3.21, 0.199, -13.174], [-6.015, -4.077, -13.18], [-0.601, 1.53, -13.164], [-8.321, 0.492, -13.177], [-3.382, -2.73, -13.106], [-5.693, 1.811, -13.107], [-5.531, 4.754, -13.133], [-3.066, 3.143, -13.15], [-5.85, -1.127, -13.066], [-8.473, -2.47, -13.085], [-2.914, 6.092, -13.121], [-2.313, 1.612, -11.14], [-1.972, 7.556, -11.131], [-9.86, 3.513, -11.144], [-4.749, 0.278, -11.118], [-7.174, 4.888, -11.123], [-5.22, -2.8, -11.116], [-2.38, -1.252, -11.075], [-4.577, 6.28, -11.101], [-7.627, -0.838, -11.111], [-4.825, 3.212, -11.115], [-7.486, 1.958, -11.075], [-7.687, -4.092, -11.082], [-2.134, 4.467, -11.097], [-5.958, 3.426, -8.733], [-5.987, -3.428, -8.693], [-2.003, 1.218, -7.883], [-9.996, 3.48, -8.662], [-1.993, 8.052, -7.888], [-4.051, 0.012, -8.67], [-7.943, -0.073, -8.662], [-4.082, 6.909, -8.667], [-1.974, 3.6, -8.667], [-7.957, 4.635, -7.839], [-4.016, -2.3, -7.765], [-6.003, 1.153, -7.761], [-4.022, 4.628, -7.752], [-7.976, -2.321, -7.745], [-8.027, -2.317, -5.325], [-2.007, 8.11, -5.325], [-6.02, 1.158, -5.325], [-8.027, 4.634, -5.325], [-2.007, 1.158, -5.325], [-4.013, 4.634, -5.325], [-4.013, -2.317, -5.325], [-6.02, -1.158, -4.506], [-8.027, 2.317, -4.506], [-4.013, 2.317, -4.506], [-6.02, 5.793, -4.506], [-8.027, -4.634, -4.506], [-2.007, 5.793, -4.506], [-2.007, -1.158, -4.506], [-6.02, -1.158, -2.048], [-8.027, 2.317, -2.048], [-4.013, 2.317, -2.048], [-6.02, 5.793, -2.048], [-8.027, -4.634, -2.048], [-2.007, 5.793, -2.048], [-2.007, -1.158, -2.048], [-4.013, 0.0, -1.229], [-6.02, 3.476, -1.229], [-2.007, 3.476, -1.229], [-4.013, 6.951, -1.229], [-6.02, -3.476, -1.229], [-8.027, 0.0, -1.229], [-2.007, 10.427, -1.229], [-4.013, 0.0, 1.229], [-6.02, 3.476, 1.229], [-2.007, 3.476, 1.229], [-4.013, 6.951, 1.229], [-6.02, -3.476, 1.229], [-8.027, 0.0, 1.229], [0.0, 0.0, 1.229], [-2.007, 1.158, 2.048], [-4.013, 4.634, 2.048], [-8.027, -2.317, 2.048], [-2.007, 8.11, 2.048], [-4.013, -2.317, 2.048], [-6.02, 1.158, 2.048], [-8.027, 4.634, 2.048], [-2.007, 1.158, 4.506], [-4.013, 4.634, 4.506], [-8.027, -2.317, 4.506], [-2.007, 8.11, 4.506], [-4.013, -2.317, 4.506], [-6.02, 1.158, 4.506], [-8.027, 4.634, 4.506], [-8.027, -4.634, 5.325], [-2.007, 5.793, 5.325], [-6.02, -1.158, 5.325], [-8.027, 2.317, 5.325], [-2.007, -1.158, 5.325], [-4.013, 2.317, 5.325], [-6.02, 5.793, 5.325], [-8.008, 2.34, 7.777], [-5.98, -1.176, 7.777], [-8.016, -4.676, 7.777], [-6.049, 5.788, 7.776], [-2.019, -1.129, 7.777], [-4.042, 2.272, 7.782], [-2.023, 3.383, 8.638], [-7.941, 0.02, 8.639], [-4.075, 6.999, 8.64], [-2.006, 5.788, 7.937], [-6.022, 3.475, 8.722], [-6.023, -3.498, 8.717], [-10.026, 3.462, 8.723], [-4.011, -0.02, 8.732], [-4.566, 4.466, 11.071], [-7.588, -2.723, 11.076], [-1.87, 8.689, 11.073], [-7.487, 0.171, 11.112], [-5.267, -4.338, 11.109], [-2.113, 2.94, 11.112], [-4.422, 7.328, 11.115], [-7.144, 3.264, 11.113], [-7.647, -5.86, 11.111], [-2.391, 0.003, 11.101], [-4.812, 1.412, 11.102], [-4.81, -1.366, 11.105], [-2.006, 5.801, 11.138], [-8.938, 3.204, 13.135], [-6.8, -4.26, 13.136], [-6.486, 1.62, 13.101], [-4.156, -2.936, 13.098], [-6.31, 4.568, 13.134], [-1.371, 1.357, 13.102], [-6.63, -1.321, 13.107], [-3.843, 2.955, 13.106], [-3.543, 8.831, 13.107], [-9.099, 0.272, 13.158], [-1.232, 4.291, 13.16], [-3.691, 5.898, 13.161], [-4.005, 0.014, 13.173], [-8.018, 4.646, 14.541], [-8.324, -1.236, 14.554], [-2.772, 7.323, 14.555], [-2.926, 4.376, 14.556], [-8.169, 1.704, 14.55], [-8.483, -4.179, 14.551], [-5.396, 5.987, 14.548], [-5.857, -2.838, 14.534], [-0.61, -0.167, 14.534], [-5.547, 3.042, 14.535], [-5.705, 0.102, 14.542], [-3.076, 1.44, 14.543], [-3.233, -1.505, 14.544], [-5.088, -4.353, 14.553], [-7.243, 3.132, 14.557], [-7.709, -5.697, 14.555], [-1.998, 5.804, 14.577], [-1.845, 8.745, 14.556], [-7.554, -2.75, 14.558], [-4.622, 4.466, 14.556], [-7.398, 0.189, 14.555], [-2.153, 2.861, 14.557], [-4.469, 7.411, 14.556], [-4.932, -1.417, 14.553], [-2.304, -0.077, 14.552], [-4.778, 1.528, 14.553], [-8.942, 3.219, 16.101], [-6.323, 4.561, 16.101], [-6.785, -4.271, 16.101], [-9.1, 0.28, 16.107], [-1.227, 4.29, 16.108], [-3.696, 5.892, 16.108], [-1.379, 1.348, 16.102], [-6.474, 1.616, 16.101], [-4.161, -2.929, 16.1], [-6.626, -1.326, 16.104], [-3.851, 2.95, 16.104], [-3.544, 8.835, 16.102], [-4.006, 0.012, 16.103], [-5.702, 0.101, 17.604], [-5.858, -2.84, 17.603], [-8.018, 4.646, 17.605], [-8.172, 1.706, 17.604], [-8.327, -1.236, 17.605], [-8.481, -4.177, 17.605], [-0.609, -0.167, 17.603], [-2.77, 7.32, 17.605], [-2.925, 4.378, 17.605], [-3.08, 1.437, 17.604], [-3.234, -1.502, 17.602], [-5.395, 5.983, 17.604], [-5.548, 3.042, 17.603], [-4.777, 1.525, 17.604], [-4.931, -1.415, 17.604], [-5.086, -4.357, 17.604], [-7.247, 3.13, 17.603], [-7.401, 0.189, 17.604], [-7.556, -2.753, 17.604], [-7.71, -5.694, 17.604], [-1.844, 8.744, 17.603], [-1.999, 5.803, 17.606], [-2.153, 2.862, 17.605], [-2.308, -0.079, 17.603], [-4.469, 7.408, 17.602], [-4.623, 4.466, 17.603], [-6.474, 1.616, 19.123], [-6.629, -1.326, 19.124], [-6.783, -4.268, 19.126], [-8.944, 3.221, 19.122], [-9.098, 0.278, 19.124], [-1.226, 4.287, 19.124], [-1.382, 1.349, 19.125], [-3.542, 8.833, 19.122], [-3.698, 5.893, 19.123], [-3.851, 2.951, 19.124], [-4.005, 0.01, 19.124], [-4.161, -2.929, 19.121], [-6.322, 4.555, 19.124], [-5.702, 0.1, 20.645], [-5.858, -2.841, 20.644], [-8.019, 4.646, 20.644], [-8.171, 1.706, 20.642], [-8.327, -1.237, 20.643], [-8.481, -4.177, 20.646], [-0.609, -0.166, 20.643], [-2.77, 7.319, 20.639], [-2.924, 4.377, 20.643], [-3.079, 1.438, 20.646], [-3.234, -1.503, 20.641], [-5.396, 5.982, 20.642], [-5.549, 3.041, 20.646], [-4.777, 1.525, 20.643], [-4.932, -1.416, 20.642], [-5.087, -4.357, 20.645], [-7.247, 3.129, 20.642], [-7.4, 0.188, 20.643], [-7.555, -2.753, 20.645], [-7.71, -5.693, 20.646], [-1.843, 8.745, 20.639], [-1.998, 5.801, 20.642], [-2.153, 2.861, 20.644], [-2.308, -0.078, 20.642], [-4.47, 7.406, 20.64], [-4.624, 4.465, 20.644]]}}, {"contact_face": "(0001)", "contact_strains_percent": [1.6, 1.6], "area_angstrom2": 55.8, "formula": "B56Ge62V35", "electron_barrier_eV": 0.77, "hole_barrier_eV": -0.12, "interface_energy_J_per_m2": 1.41, "k_mesh": [4, 4, 1], "largest_force_eV_per_angstrom": 0.033, "relaxation_settled": true, "thickest_mixed_layer_angstrom": 0.0, "contact_atoms": 91, "contact_atoms_over_3.6_angstrom_from_the_semiconductors": 63, "structure_from_the_learned_potential": {"lattice_angstrom": [[8.027, 0.0, 0.0], [-4.013, 6.951, 0.0], [1.727, -2.642, 37.854]], "species": ["V", "V", "V", "V", "V", "V", "V", "B", "B", "B", "B", "B", "B", "B", "B", "B", "B", "B", "B", "B", "B", "V", "V", "V", "V", "V", "V", "V", "Ge", "Ge", "Ge", "Ge", "Ge", "Ge", "Ge", "Ge", "Ge", "Ge", "Ge", "Ge", "Ge", "Ge", "Ge", "Ge", "Ge", "Ge", "Ge", "Ge", "Ge", "Ge", "Ge", "Ge", "Ge", "Ge", "Ge", "Ge", "Ge", "Ge", "Ge", "Ge", "Ge", "Ge", "Ge", "Ge", "Ge", "Ge", "Ge", "Ge", "Ge", "Ge", "Ge", "Ge", "Ge", "Ge", "Ge", "Ge", "Ge", "Ge", "Ge", "Ge", "Ge", "Ge", "Ge", "Ge", "Ge", "Ge", "Ge", "Ge", "Ge", "Ge", "V", "V", "V", "V", "V", "V", "V", "B", "B", "B", "B", "B", "B", "B", "B", "B", "B", "B", "B", "B", "B", "V", "V", "V", "V", "V", "V", "V", "B", "B", "B", "B", "B", "B", "B", "B", "B", "B", "B", "B", "B", "B", "V", "V", "V", "V", "V", "V", "V", "B", "B", "B", "B", "B", "B", "B", "B", "B", "B", "B", "B", "B", "B"], "cartesian_positions_angstrom": [[0.855, 6.787, -15.94], [-0.287, 0.831, -15.94], [5.443, 2.82, -15.939], [2.575, 1.823, -15.932], [3.153, 4.802, -15.933], [0.283, 3.813, -15.934], [-2.01, 5.796, -15.923], [6.016, 1.163, -14.421], [1.435, 5.134, -14.395], [3.72, 3.145, -14.393], [0.855, 2.161, -14.395], [3.145, 0.166, -14.384], [4.303, 6.126, -14.384], [-1.438, 4.149, -14.383], [4.29, 1.489, -14.38], [2.584, 6.456, -14.38], [-0.864, 2.495, -14.381], [-0.291, 5.467, -14.363], [1.43, 0.498, -14.363], [4.872, 4.474, -14.361], [2.004, 3.48, -14.368], [-0.302, 0.846, -13.025], [0.877, 6.794, -13.025], [5.44, 2.799, -13.022], [2.562, 1.82, -12.985], [3.16, 4.793, -12.983], [0.291, 3.825, -12.986], [-2.008, 5.797, -12.936], [6.018, 1.168, -11.054], [-1.527, 4.006, -11.036], [3.322, 0.167, -11.037], [4.209, 6.282, -11.036], [0.76, 2.269, -11.014], [3.662, 3.024, -11.019], [1.565, 5.157, -11.014], [2.018, 3.478, -8.916], [6.02, 1.161, -7.99], [-1.921, 3.581, -8.601], [-0.128, 6.969, -8.601], [-3.962, 6.834, -8.597], [0.086, 4.653, -7.761], [3.997, 4.559, -7.759], [1.953, 1.22, -7.76], [2.007, 1.158, -5.325], [0.0, 4.634, -5.325], [6.02, 1.158, -5.325], [4.013, 4.634, -5.325], [4.013, 2.317, -4.506], [2.007, 5.793, -4.506], [0.0, 2.317, -4.506], [-2.007, 5.793, -4.506], [4.013, 2.317, -2.048], [2.007, 5.793, -2.048], [0.0, 2.317, -2.048], [-2.007, 5.793, -2.048], [-2.007, 3.476, -1.229], [-4.013, 6.951, -1.229], [2.007, 3.476, -1.229], [0.0, 6.951, -1.229], [6.02, 3.476, 1.229], [4.013, 6.951, 1.229], [2.007, 3.476, 1.229], [0.0, 6.951, 1.229], [0.0, 4.634, 2.048], [2.007, 1.158, 2.048], [4.013, 4.634, 2.048], [6.02, 1.158, 2.048], [0.0, 4.634, 4.506], [2.007, 1.158, 4.506], [4.013, 4.634, 4.506], [6.02, 1.158, 4.506], [2.007, 5.793, 5.325], [4.013, 2.317, 5.325], [-2.007, 5.793, 5.325], [0.0, 2.317, 5.325], [-1.952, 5.731, 7.766], [4.031, 2.397, 7.766], [-0.084, 2.294, 7.766], [1.92, 3.378, 8.602], [0.121, -0.025, 8.602], [3.965, 0.118, 8.604], [2.002, 5.792, 7.959], [6.014, 3.473, 8.918], [4.352, 3.947, 11.027], [-0.773, 4.696, 11.026], [6.45, 1.81, 11.028], [-3.337, 6.789, 11.04], [3.816, 0.674, 11.042], [1.529, 2.98, 11.042], [2.006, 5.801, 11.082], [2.008, 1.167, 12.944], [-0.289, 3.138, 12.998], [4.863, 2.171, 12.999], [-2.564, 5.142, 13.0], [7.149, 0.17, 13.04], [0.299, 6.117, 13.042], [2.589, 4.162, 13.042], [-2.006, 3.484, 14.381], [0.29, 1.496, 14.377], [-1.433, 6.466, 14.377], [3.152, 2.49, 14.378], [5.44, 0.508, 14.395], [3.734, 5.475, 14.395], [0.862, 4.468, 14.396], [-3.147, 6.799, 14.395], [1.436, 2.814, 14.396], [3.721, 0.838, 14.396], [6.589, 1.83, 14.407], [-0.857, 4.802, 14.408], [4.305, 3.819, 14.408], [2.008, 5.801, 14.436], [2.008, 1.167, 15.938], [-0.285, 3.15, 15.949], [-2.576, 5.14, 15.948], [4.872, 2.161, 15.949], [7.17, 0.176, 15.955], [0.285, 6.132, 15.956], [2.582, 4.142, 15.956], [1.435, 2.822, 17.427], [0.862, 4.477, 17.429], [4.302, 3.815, 17.428], [3.729, 5.471, 17.428], [2.008, 5.801, 17.43], [5.448, 0.505, 17.429], [3.728, 0.836, 17.427], [3.155, 2.491, 17.426], [-0.858, 4.808, 17.428], [-1.432, 6.464, 17.426], [-3.151, 6.795, 17.426], [0.289, 1.498, 17.427], [6.595, 1.829, 17.428], [-2.005, 3.484, 17.426], [2.582, 4.146, 18.936], [-2.577, 5.139, 18.933], [7.169, 0.175, 18.936], [4.876, 2.16, 18.935], [0.288, 6.132, 18.938], [2.009, 1.168, 18.932], [-0.284, 3.153, 18.938], [1.436, 2.823, 20.442], [0.862, 4.478, 20.443], [4.303, 3.816, 20.441], [3.729, 5.471, 20.439], [2.009, 5.802, 20.441], [5.449, 0.506, 20.441], [3.73, 0.837, 20.443], [3.156, 2.492, 20.441], [-0.857, 4.808, 20.443], [-1.431, 6.464, 20.441], [-3.15, 6.795, 20.44], [0.289, 1.499, 20.442], [6.596, 1.83, 20.443], [-2.003, 3.485, 20.442]]}, "structure_relaxed_in_r2scan": {"lattice_angstrom": [[8.027, 0.0, 0.0], [-4.013, 6.951, 0.0], [1.733, -2.641, 37.917]], "species": ["V", "V", "V", "V", "V", "V", "V", "B", "B", "B", "B", "B", "B", "B", "B", "B", "B", "B", "B", "B", "B", "V", "V", "V", "V", "V", "V", "V", "Ge", "Ge", "Ge", "Ge", "Ge", "Ge", "Ge", "Ge", "Ge", "Ge", "Ge", "Ge", "Ge", "Ge", "Ge", "Ge", "Ge", "Ge", "Ge", "Ge", "Ge", "Ge", "Ge", "Ge", "Ge", "Ge", "Ge", "Ge", "Ge", "Ge", "Ge", "Ge", "Ge", "Ge", "Ge", "Ge", "Ge", "Ge", "Ge", "Ge", "Ge", "Ge", "Ge", "Ge", "Ge", "Ge", "Ge", "Ge", "Ge", "Ge", "Ge", "Ge", "Ge", "Ge", "Ge", "Ge", "Ge", "Ge", "Ge", "Ge", "Ge", "Ge", "V", "V", "V", "V", "V", "V", "V", "B", "B", "B", "B", "B", "B", "B", "B", "B", "B", "B", "B", "B", "B", "V", "V", "V", "V", "V", "V", "V", "B", "B", "B", "B", "B", "B", "B", "B", "B", "B", "B", "B", "B", "B", "V", "V", "V", "V", "V", "V", "V", "B", "B", "B", "B", "B", "B", "B", "B", "B", "B", "B", "B", "B", "B"], "cartesian_positions_angstrom": [[0.852, 6.783, -15.99], [-0.289, 0.832, -15.991], [5.435, 2.819, -15.988], [2.57, 1.818, -15.984], [3.15, 4.8, -15.983], [0.278, 3.811, -15.983], [-2.013, 5.795, -15.969], [6.013, 1.161, -14.487], [1.43, 5.129, -14.453], [3.716, 3.144, -14.452], [0.854, 2.159, -14.455], [3.144, 0.162, -14.453], [4.298, 6.127, -14.447], [-1.444, 4.143, -14.448], [4.285, 1.491, -14.455], [2.577, 6.453, -14.457], [-0.867, 2.493, -14.454], [-0.298, 5.463, -14.432], [1.427, 0.496, -14.433], [4.867, 4.476, -14.425], [2.0, 3.478, -14.425], [-0.307, 0.843, -13.105], [0.87, 6.793, -13.111], [5.437, 2.797, -13.099], [2.569, 1.807, -13.05], [3.155, 4.805, -13.044], [0.268, 3.815, -13.047], [-2.01, 5.799, -12.993], [5.997, 1.147, -11.115], [-1.566, 3.977, -11.088], [3.354, 0.081, -11.087], [4.24, 6.336, -11.085], [0.784, 2.267, -11.044], [3.605, 3.018, -11.053], [1.57, 5.143, -11.042], [2.024, 3.471, -8.776], [6.038, 1.157, -7.924], [-1.925, 3.549, -8.629], [-0.08, 6.97, -8.626], [-3.965, 6.859, -8.633], [0.061, 4.656, -7.76], [4.016, 4.583, -7.766], [1.978, 1.19, -7.767], [2.007, 1.158, -5.325], [0.0, 4.634, -5.325], [6.02, 1.158, -5.325], [4.013, 4.634, -5.325], [4.013, 2.317, -4.506], [2.007, 5.793, -4.506], [0.0, 2.317, -4.506], [-2.007, 5.793, -4.506], [4.013, 2.317, -2.048], [2.007, 5.793, -2.048], [0.0, 2.317, -2.048], [-2.007, 5.793, -2.048], [-2.007, 3.476, -1.229], [-4.013, 6.951, -1.229], [2.007, 3.476, -1.229], [0.0, 6.951, -1.229], [6.02, 3.476, 1.229], [4.013, 6.951, 1.229], [2.007, 3.476, 1.229], [0.0, 6.951, 1.229], [0.0, 4.634, 2.048], [2.007, 1.158, 2.048], [4.013, 4.634, 2.048], [6.02, 1.158, 2.048], [0.0, 4.634, 4.506], [2.007, 1.158, 4.506], [4.013, 4.634, 4.506], [6.02, 1.158, 4.506], [2.007, 5.793, 5.325], [4.013, 2.317, 5.325], [-2.007, 5.793, 5.325], [0.0, 2.317, 5.325], [-1.979, 5.764, 7.765], [4.01, 2.373, 7.764], [-0.062, 2.3, 7.759], [1.924, 3.407, 8.626], [0.078, -0.015, 8.623], [3.963, 0.096, 8.631], [1.986, 5.799, 7.921], [6.003, 3.485, 8.773], [4.412, 3.943, 11.047], [-0.79, 4.693, 11.039], [6.452, 1.82, 11.038], [-3.358, 6.876, 11.083], [3.785, 0.625, 11.081], [1.562, 2.986, 11.084], [2.023, 5.816, 11.112], [2.006, 1.162, 12.988], [-0.273, 3.145, 13.042], [4.868, 2.156, 13.039], [-2.573, 5.153, 13.045], [7.152, 0.169, 13.106], [0.303, 6.118, 13.101], [2.586, 4.165, 13.094], [-2.004, 3.484, 14.42], [0.294, 1.498, 14.427], [-1.432, 6.465, 14.428], [3.156, 2.486, 14.42], [5.445, 0.508, 14.452], [3.737, 5.47, 14.45], [0.863, 4.468, 14.449], [-3.149, 6.8, 14.447], [1.44, 2.818, 14.442], [3.724, 0.835, 14.442], [6.592, 1.833, 14.448], [-0.858, 4.802, 14.45], [4.307, 3.817, 14.447], [2.009, 5.8, 14.482], [2.009, 1.166, 15.964], [-0.283, 3.15, 15.978], [-2.574, 5.143, 15.978], [4.872, 2.161, 15.977], [7.171, 0.178, 15.985], [0.284, 6.129, 15.985], [2.587, 4.143, 15.982], [1.436, 2.821, 17.455], [0.864, 4.477, 17.462], [4.303, 3.815, 17.456], [3.732, 5.47, 17.459], [2.009, 5.801, 17.459], [5.451, 0.505, 17.459], [3.73, 0.836, 17.455], [3.158, 2.49, 17.456], [-0.857, 4.808, 17.458], [-1.43, 6.463, 17.458], [-3.15, 6.795, 17.456], [0.291, 1.499, 17.458], [6.595, 1.83, 17.457], [-2.002, 3.483, 17.455], [2.585, 4.148, 18.954], [-2.575, 5.14, 18.954], [7.169, 0.173, 18.956], [4.877, 2.16, 18.955], [0.29, 6.132, 18.957], [2.014, 1.168, 18.952], [-0.286, 3.152, 18.958], [1.437, 2.822, 20.452], [0.865, 4.477, 20.454], [4.303, 3.815, 20.452], [3.732, 5.471, 20.451], [2.01, 5.802, 20.452], [5.452, 0.505, 20.454], [3.73, 0.837, 20.456], [3.159, 2.491, 20.453], [-0.855, 4.808, 20.452], [-1.428, 6.464, 20.452], [-3.149, 6.794, 20.448], [0.292, 1.499, 20.455], [6.597, 1.83, 20.455], [-2.002, 3.484, 20.455]]}}], "notes_on_the_results": {"notes": ["at hole barriers under 0.02 eV the Fermi level is inside r²SCAN's own valence band, whose holes may hold the barrier up", "the search could add or remove atoms at the chemical potentials given, as if from a reservoir, and the interface energy includes what that gained; had the two crystals been their only source, with pure elements left over, the same cells would give 2.71 J/m², or less if those elements reacted in turn"]}, "run_times": ["structure search with the learned potential PET-MAD, 5 runs (153 to 279 atoms): 545 to 2,375 s each on 16 vCPUs (AMD EPYC, Intel Xeon).", "r²SCAN relaxation in our DFT code, 2 runs (279 atoms): 232 to 460 s each on 60 vCPUs (AMD EPYC).", "r²SCAN single point in our DFT code (279 atoms): 881 s on 60 vCPUs (AMD EPYC).", "r²SCAN single point in our DFT code (279 atoms): 342 s on 60 vCPUs (AMD EPYC).", "r²SCAN relaxation in our DFT code (153 atoms): 155 s on 16 vCPUs (AMD EPYC).", "r²SCAN single point in our DFT code (153 atoms): 224 s on 16 vCPUs (AMD EPYC)."]}